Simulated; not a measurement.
{"title": "Diffusion of Ag through AuAl₂, by Al vacancies", "series": ["Ag in intermetallic compounds, on a host atom's site", "Guests in AuAl₂, on the Al site"], "method": "Plane-wave PAW DFT in our DFT code, in a neutral periodic cell of the ideal crystal, of fixed size, at 0 K, with no zero-point energy or spin–orbit coupling. The learned potential PET-MAD-S 1.6 proposed starting structures, and gives none of the values. r²SCAN relaxed them with quicker settings: a 2×2×2 k-mesh, a smearing of 0.2 eV, coarser grids, larger cores for a host's late metals, and plane waves that fade out around 390 eV. r²SCAN's energies are single points at those structures, on a 6×6×6 mesh (interpolated from a coarser one) with that cutoff at 450 eV and a search for lower electronic and magnetic states, and are extrapolated from a smearing of 0.1 eV to none. PBEsol, RPBE and optB86b-vdW gave single points on the coarse mesh, with spin only where r²SCAN has moments and with those structures stretched to each one's own lattice, and take r²SCAN's correction for the mesh.", "search": "The potential found 14 forms and tried 68 paths between them. r²SCAN then made 20 relaxations, screened the saddles that could matter by single points, and made 11 climbing-image elastic bands, from bent starts. No saddle's vibrations were calculated. The search allows one vacancy, within 5.5 Å of the guest, and at most one host atom on a wrong site, so it leaves out clusters of vacancies. This is diffusion through the perfect lattice, while in a real film grain boundaries are often much faster.", "definitions": "The migration barrier is the highest saddle of the lowest path found on which the guest can travel without end, over the defect's lowest form. The pair has to travel as a whole, so the vacancy must also get round the guest, or leave it and come back. A binding energy is positive where the two attract. The activation energies are the highest saddle over the lone guest on its site, with and without the cost of making the vacancy, and hold at low temperature while few guests are paired. But where a vacancy costs less than the binding energy, most guests on these sites are paired in equilibrium, so the one with equilibrium vacancies counts from the pair, and equals the migration barrier. Clusters aren't allowed for. A guest that prefers another sort of site has to pay that difference too. A removed host atom goes to a reservoir at either of two limits. Each is where the host meets that pure element (face-centred cubic Au; face-centred cubic Al) or, if that comes first, where the other element's vacancies cost nothing. Each method has its own limits, which are named as in r²SCAN. These are outer bounds, which ignore antisites, the host's other compounds and any that the guest would form. A relaxation volume is by how much the defect would swell a free crystal, and directions are on the conventional cell's three axes.", "known_errors": "Against measurements, the main method's activation energies with equilibrium vacancies, taken at a pure element's chemical potential or midway between the two and not at these records' narrower limits, were 51% off on average (2.25 eV, and at worst 101% too high, for Mo in MoSi₂) for 10 cases in TiC, ZrC, NbC, NiAl, MoSi₂, TiSi₂, CoSi₂ and TiN, and 9 were too high. That misses our mark for the values. The other functionals erred alike. The cell's size and the search's limits explain a part. The rest, which wasn't tested, is probably that real samples are off stoichiometry, and diffuse by clusters of defects or along boundaries. So diffusion in a real film may be many decades faster. The barrier wasn't checked apart from the other terms. In tests, a final mesh 1.6 times as dense moved 9 barriers by 0.01 eV on average (0.4% of their size, and 0.03 eV at most), and 21 vacancies' formation energies by 0.03 eV on average (1.4% of their size, and 0.13 eV at most). Cells of twice the size moved 14 barriers by 0.09 eV on average (3.0% of their size, and 0.39 eV at most), and 12 vacancies' formation energies by 0.07 eV on average (2.3% of their size, and 0.29 eV at most). VASP in our DFT code's place moved 7 barriers by 0.01 eV on average (0.3% of their size, and 0.02 eV at most), and 4 vacancies' formation energies by 0.01 eV on average (0.3% of their size, and 0.02 eV at most). The search can miss a lower path or form. Of 53 routes that a test searched again, twice as hard and with other potentials, 4 ended with a saddle or a resting form over 0.1 eV lower, and 2 with one that much higher, by up to 23% of the barrier. Binding energies are less sure in proportion. The denser mesh moved 7 of them by 0.03 eV on average (9% of their size, and 0.06 eV at most), and the larger cells moved 10 by 0.04 eV (10%, and 0.14 eV at most).", "host": {"name": "AuAl₂", "structure": "fluorite", "space_group": "Fm-3m (225)", "r²SCAN lattice constants, Å": [6.012, 6.012, 6.012], "r²SCAN bulk modulus, GPa": 118, "supercell": "96 sites, at least 12.02 Å from their images", "formation energy, eV per atom": {"r²SCAN": -0.48, "PBEsol": -0.45, "RPBE": -0.42, "optB86b-vdW": -0.44}, "r²SCAN mean Bader charges, e": {"Au": -3.81, "Al": 1.9}, "r²SCAN chemical potentials, in eV from the pure elements'": {"Au-rich": {"Au": 0.0, "Al": -0.73}, "Al-rich": {"Au": -1.45, "Al": 0.0}}}, "values": {"migration barrier, eV": {"r²SCAN": 1.04, "PBEsol": 0.94, "RPBE": 0.87, "optB86b-vdW": 0.91}, "vacancy's formation energy, eV": {"against pure Al": {"r²SCAN": 1.9, "PBEsol": 1.92, "RPBE": 1.49, "optB86b-vdW": 1.74}, "Au-rich": {"r²SCAN": 1.18, "PBEsol": 1.24, "RPBE": 0.86, "optB86b-vdW": 1.08}, "Al-rich": {"r²SCAN": 1.9, "PBEsol": 1.92, "RPBE": 1.49, "optB86b-vdW": 1.74}}, "activation energy with equilibrium vacancies, eV": {"Au-rich": {"r²SCAN": 2.12, "PBEsol": 2.1, "RPBE": 1.64, "optB86b-vdW": 1.9}, "Al-rich": {"r²SCAN": 2.85, "PBEsol": 2.78, "RPBE": 2.27, "optB86b-vdW": 2.56}}, "binding energy of the lowest pair, eV": {"r²SCAN": 0.09, "PBEsol": 0.08, "RPBE": 0.08, "optB86b-vdW": 0.09}, "activation energy at a fixed concentration of vacancies, eV": {"r²SCAN": 0.94, "PBEsol": 0.86, "RPBE": 0.78, "optB86b-vdW": 0.82}, "r²SCAN binding energy of a pair 5.21 Å apart, eV": 0.09, "the path's highest hop that moves the guest": {"in which": "the guest moves 2.26 Å", "its top over the lowest pair, eV": {"r²SCAN": 0.68, "PBEsol": 0.78, "RPBE": 0.66, "optB86b-vdW": 0.75}}, "directions": "That barrier is for travel in all three dimensions.", "agreement": "r²SCAN, PBEsol, RPBE and optB86b-vdW put the migration barrier from 0.87 to 1.04 eV, a spread of 16% of r²SCAN's value."}, "rates": {"about": "Each is log₁₀ of a rate in s⁻¹, as ν exp(−E/kT) with that functional's energy. ν is 4.7 THz, the frequency in a sine-shaped well of the limiting hop's r²SCAN height, length and mass. That leaves out the entropy and the number of equivalent hops, which can add two or more decades, and an error of 0.1 eV is 0.75 decades at 400 °C.", "one pair's passages over the highest saddle": {"100 °C": {"r²SCAN": -1.3, "PBEsol": -0.0, "RPBE": 1.0, "optB86b-vdW": 0.4}, "400 °C": {"r²SCAN": 4.9, "PBEsol": 5.6, "RPBE": 6.2, "optB86b-vdW": 5.9}, "800 °C": {"r²SCAN": 7.8, "PBEsol": 8.3, "RPBE": 8.6, "optB86b-vdW": 8.4}}}, "the lowest form, in r²SCAN": {"form": "The guest is on a site of Al, 0.03 Å from its centre. Empty site: Al (5.2 Å from the guest).", "guest's nearest atoms' distances, Å": {"Au": [2.74, 2.74, 2.74, 2.8], "Al": [2.97, 2.97, 2.97, 2.98, 2.98, 2.98]}, "guest's Bader charge, e": -0.13, "guest's Bader volume, Å³": 20.2, "guest's moment, μB": 0.0, "relaxation volume, Å³": 0.6, "atoms around the guest (x y z from it, Å)": "Au 1.58 1.58 1.58; Au -1.58 -1.58 1.58; Au 1.58 -1.59 -1.58; Au -1.62 1.62 -1.62; Al 0.00 2.97 0.00; Al 0.00 0.00 -2.97; Al -2.97 0.00 -0.01; Al 2.97 -0.02 0.02; Al 0.02 -0.02 2.98; Al 0.02 -2.98 0.02"}, "the highest saddle, in r²SCAN": {"on a hop in which": "an atom of Al moves 3.03 Å", "that atom's nearest atoms' distances, Å": {"Au": [2.47, 2.48, 3.2], "Ag": [2.77], "Al": [2.9, 2.98, 2.99]}, "guest's nearest atoms' distances, Å": {"Au": [2.74, 2.75, 2.76, 2.76], "Al": [2.77, 2.94, 2.99, 3.01, 3.01, 3.02]}, "guest's Bader charge, e": -0.22, "guest's Bader volume, Å³": 20.4, "guest's moment, μB": 0.0, "relaxation volume, Å³": 5.2, "atoms around the guest (x y z from it, Å)": "Au 1.61 -1.58 -1.56; Au -1.55 -1.61 1.60; Au 1.60 1.54 1.64; Au -1.73 1.57 -1.47; Al 0.59 1.42 -2.31; Al -0.02 2.94 0.09; Al 0.02 -2.99 0.02; Al 3.01 -0.02 0.04; Al -3.01 -0.07 0.08; Al 0.03 -0.05 3.02"}, "path": {"about": "Energies here are r²SCAN's with the quicker settings, over form A, which is the lowest with the final ones. These hops can be repeated without end, and each round advances the guest by 2.13 Å along [1 1 0] on average.", "forms": {"A": {"energy, eV": 0.0, "form": "The guest is on a site of Al, 0.03 Å from its centre. Empty site: Al (5.2 Å from the guest)."}, "B": {"energy, eV": -0.06, "form": "The guest is on a site of Al, 0.03 Å from its centre. Empty site: Al (3.0 Å from the guest)."}, "C": {"energy, eV": 0.02, "form": "The guest is on a site of Al, 0.05 Å from its centre. Empty site: Al (4.2 Å from the guest)."}, "D": {"energy, eV": 0.28, "form": "The guest lies off the sites, 2.27 Å from the nearest. Empty sites: Al (2.3 Å from the guest), Al (2.3 Å from the guest)."}}, "hops": [{"from": "B", "to": "C", "in which": "an atom of Al moves 3.03 Å", "top, eV": 1.06}, {"from": "C", "to": "B", "in which": "an atom of Al moves 3.03 Å", "top, eV": 1.06}, {"from": "B", "to": "D", "in which": "the guest moves 2.26 Å", "top, eV": 0.51}, {"from": "D", "to": "B", "in which": "the guest moves 2.26 Å", "top, eV": 0.51}]}, "run_times": ["r²SCAN relaxation of the perfect supercell, in our DFT code (96 atoms): 43 s on 16 vCPUs (AMD EPYC).", "r²SCAN single points at the full cutoff, on the fine mesh with a search for lower electronic states, and on the coarse mesh, in our DFT code, 8 runs (95 to 96 atoms): 23 to 41 s each on one H100.", "single points in PBEsol, RPBE, optB86b-vdW, in our DFT code, 4 runs (95 to 96 atoms): 9 to 26 s each on one H100.", "relaxations of a reference crystal or molecule in each functional, in our DFT code, 8 runs (1 to 3 atoms): 5 to 16 s each on 8 vCPUs (AMD EPYC, Intel Xeon).", "a search for forms and paths with the learned potential PET-MAD-S 1.6, which only proposes structures (95 atoms): 911 s on 8 vCPUs (AMD EPYC).", "a stretch of the search for the lowest path, which is many r²SCAN relaxations and elastic bands, in our DFT code (95 atoms): 244 s on one H100.", "a search for single sites' forms with the learned potential PET-MAD-S 1.6, which only proposes structures, 2 runs (95 to 96 atoms): 57 to 202 s each on 4 vCPUs (Intel Xeon).", "r²SCAN relaxations of one site, in our DFT code, 2 runs (95 to 96 atoms): 42 to 123 s each on 8 vCPUs (AMD EPYC, AMD EPYC 9755)."]}